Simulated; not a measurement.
{"formula": "C4H8Cl2N8Zn", "space_group": "P-1", "property": "spin–orbit splittings at the band edges", "method": {"name": "r²SCAN with spin–orbit coupling", "program": "dft", "known_error": "In our tests on 11 semiconductors with no atom heavier than tellurium, r²SCAN's split-off energies were typically 5% under the measured ones (in Carrier and Wei, arXiv:cond-mat/0403409), while its gaps are usually too narrow, and its spin splittings have had only one test against measurement (Sakano et al., arXiv:1205.3005)."}, "notes": ["The bands, and so the gap, were made self-consistent with spin–orbit coupling, with no atom moved.", "The crystal has an inversion, which with time reversal keeps every level twofold, so no band's spins are split.", "Coordinates of k are in the reciprocal axes of the conventional cell.", "The remaining notes are on the crystal's structure and ground state.", "In a crystal of molecules, the gap in r²SCAN+rVV10 was typically 35 to 45% narrower than by G₀W₀ in our tests."], "structure": {"cell": {"a": 5.052, "b": 8.684, "c": 12.185, "alpha": 88.68, "beta": 86.1, "gamma": 86.34}, "sites": [["Zn", "2i", 0.0278, 0.2578, 0.266], ["C", "2i", 0.198, 0.7715, 0.0469], ["C", "2i", 0.3095, 0.028, 0.7018], ["C", "2i", 0.3882, 0.8026, 0.3671], ["C", "2i", 0.4841, 0.1756, 0.0898], ["N", "2i", 0.0358, 0.1824, 0.9049], ["N", "2i", 0.1929, 0.9158, 0.7076], ["N", "2i", 0.264, 0.901, 0.4383], ["N", "2i", 0.2936, 0.1998, 0.1482], ["N", "2i", 0.306, 0.8664, 0.9699], ["N", "2i", 0.3132, 0.635, 0.0751], ["N", "2i", 0.317, 0.6581, 0.3652], ["N", "2i", 0.4155, 0.1572, 0.706], ["H", "2i", 0.1256, 0.8619, 0.4946], ["H", "2i", 0.1197, 0.2424, 0.8409], ["H", "2i", 0.1231, 0.0788, 0.9277], ["H", "2i", 0.1779, 0.6202, 0.4211], ["H", "2i", 0.2206, 0.5697, 0.1341], ["H", "2i", 0.2955, 0.0152, 0.4335], ["H", "2i", 0.4446, 0.5793, 0.3262], ["H", "2i", 0.4913, 0.3895, 0.9432], ["Cl", "2i", 0.2044, 0.2932, 0.4291], ["Cl", "2i", 0.1969, 0.5265, 0.7901]], "relaxed_in": "r²SCAN+rVV10", "starting_structure": "a calculated one from the Open Quantum Materials Database"}, "values": {"r²SCAN_gap_without_the_coupling_eV": 4.89, "r²SCAN_gap_with_the_coupling_eV": 4.89, "valence_top_at": "zone-boundary point k = (0, 0.5, 0)", "conduction_bottom_at": "zone-boundary point k = (0.5, 0.5, 0)", "valence_spin_splitting_meV": 0, "valence_spin_splitting_coefficient_α_eV_Å": 0, "conduction_spin_splitting_meV": 0, "conduction_spin_splitting_coefficient_α_eV_Å": 0}, "ground_state": {"method": "r²SCAN+rVV10", "program": "dft", "energy_above_hull_meV_per_atom": 101, "magnetic_order": "none"}, "notes_on_the_results": {"notes": ["Without the coupling, neither edge is a threefold level that lies clear of the other bands, so no split-off energy is given."]}, "run_times": {"this_property": ["r²SCAN single point, 2 runs (46 atoms): 20 s (20 k-points) and 23 s (84 k-points) on 16 vCPUs (Intel Xeon).", "r²SCAN single point with band energies, 3 runs (46 atoms, 20 k-points): from 14 s (bands at 45 k-points) to 29 s (bands at 99 k-points) on 16 vCPUs (Intel Xeon), summing to 61 s.", "r²SCAN+SOC single point with band energies (46 atoms, 20 k-points, with a search for the band edges over many further k-points): 40 s on 16 vCPUs (Intel Xeon).", "Together these used 38 vCPU-minutes."]}}